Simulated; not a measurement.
{"formula": "BaSO3", "space_group": "Pm", "property": "dielectric response", "method": {"name": "r²SCAN perturbation theory, at 0 K", "program": "dft", "known_error": "In our tests against measurements, in r²SCAN, electronic permittivities of main-group and closed-shell compounds were typically 4% too high (65 crystals), and static ones under 20 were 4% off (85, mostly measured at room temperature)."}, "notes": ["The indices and the reflectance, at normal incidence, hold well below the gap and above the vibrations, and the polarisability is by Clausius and Mossotti's relation. A single permittivity is a mean over directions, and the single index and the reflectance follow from the mean electronic permittivity. The principal indices are listed lowest first, and the birefringence is their spread.", "Tensors have x along a and y in the plane of a and b, and a Born tensor is that of the atom at its site's listed position, with a row for each direction of the field. An element's sites are numbered in the structure's order.", "The listed frequencies are harmonic, at Γ and transverse, with each degenerate set given once. Stability away from Γ wasn't calculated.", "The static permittivity is for a cell that keeps its shape, so it leaves out any part from a piezoelectric strain.", "The remaining notes are on the crystal's structure and ground state.", "The gap in r²SCAN is typically 20 to 30% too narrow, by our tests."], "caution": "The crystal's structure or ground state is in some doubt; see the notes after the results.", "structure": {"cell": {"a": 4.662, "b": 5.49, "c": 6.842, "beta": 107.72}, "sites": [["Ba", "1a", 0, 0, 0], ["Ba", "1b", 0.3023, 0.5, 0.5545], ["S", "1a", 0.7249, 0, 0.4558], ["S", "1b", 0.5004, 0.5, 0.0907], ["O", "1a", 0.3807, 0, 0.4061], ["O", "1b", 0.1924, 0.5, 0.1302], ["O", "2c", 0.4853, 0.279, 0.9504], ["O", "2c", 0.8289, 0.2204, 0.598]], "relaxed_in": "r²SCAN", "starting_structure": "a calculated one from the Alexandria database"}, "values": {"static_permittivity": 8.48, "electronic_permittivity": 2.94, "ionic_permittivity": 5.54, "refractive_index": 1.71, "principal_refractive_indices": [1.695, 1.714, 1.735], "birefringence": 0.04, "reflectance_below_the_gap": 0.069, "electronic_polarisability_Å3_per_formula_unit": 7.82, "static_permittivity_tensor": [[7.84, 0, 0.11], [0, 9.23, 0], [0.11, 0, 8.37]], "electronic_permittivity_tensor": [[2.94, 0, -0.01], [0, 3.01, 0], [-0.01, 0, 2.87]], "born_charges_e": [{"site": "Ba1", "mean": 2.72, "tensor": [[2.76, 0, 0.29], [0, 2.74, 0], [0.09, 0, 2.64]]}, {"site": "Ba2", "mean": 2.72, "tensor": [[2.73, 0, -0.29], [0, 2.71, 0], [-0.09, 0, 2.73]]}, {"site": "S1", "mean": 2.27, "tensor": [[2.13, 0, 0.71], [0, 2.86, 0], [0.76, 0, 1.83]]}, {"site": "S2", "mean": 2.23, "tensor": [[2.13, 0, -0.65], [0, 2.83, 0], [-0.68, 0, 1.74]]}, {"site": "O1", "mean": -1.63, "tensor": [[-2.44, 0, -0.22], [0, -1.26, 0], [-0.72, 0, -1.19]]}, {"site": "O2", "mean": -1.62, "tensor": [[-2.39, 0, 0.09], [0, -1.28, 0], [0.64, 0, -1.19]]}, {"site": "O3", "mean": -1.67, "tensor": [[-1.23, 0.33, 0.33], [0.11, -2.15, -0.83], [0.05, -0.4, -1.63]]}, {"site": "O4", "mean": -1.68, "tensor": [[-1.23, -0.31, -0.3], [-0.07, -2.15, -0.84], [-0.05, -0.43, -1.65]]}], "infrared_active_frequencies_cm-1": [53, 77, 96, 121, 124, 132, 136, 139, 158, 162, 168, 186, 194, 194, 202, 482, 487, 489, 498, 623, 626, 900, 901, 923, 925, 945, 961], "permittivity_that_each_adds": [0.18, 0.0, 0.02, 1.12, 0.2, 1.04, 0.18, 1.25, 0.23, 0.06, 0.1, 0.11, 0.3, 0.08, 0.08, 0.03, 0.02, 0.0, 0.02, 0.04, 0.02, 0.21, 0.04, 0.12, 0.0, 0.06, 0.0], "other_optical_frequencies_cm-1": [], "highest_polar_longitudinal_frequency_cm-1": 992}, "ground_state": {"method": "r²SCAN", "program": "dft", "energy_above_hull_meV_per_atom": 100, "magnetic_order": "none"}, "notes_on_the_results": {"notes": ["Of the 5.54 that the ions add to the mean permittivity, 1.25 comes from the vibration at 139 cm⁻¹ (kinetic energy 40% Ba, 35% O and 24% S), 1.12 from that at 121 cm⁻¹ (53% O, 24% S and 23% Ba) and 1.04 from that at 132 cm⁻¹ (44% O, 29% Ba and 27% S). The lowest vibration that adds 0.1 or more is at 53 cm⁻¹ (64% Ba, 20% O and 16% S), and adds 0.18. The polar vibrations' mean frequency, weighted by what each adds and taken over inverse squares, is 131 cm⁻¹.", "The lowest optical vibration's kinetic energy is 64% Ba, 20% O and 16% S, and the highest one's 69% O and 31% S.", "The remaining notes are on the crystal's structure and ground state.", "Another structure of this formula, one from the Materials Project in space group P2_1/m, lies 14 meV per atom below the crystal."]}, "run_times": {"this_property": ["r²SCAN DFPT Γ-point phonons, permittivity and Born charges with their ground state (10 atoms, 60 k-points, further k-points of its own for the field's response): 35 s on 16 vCPUs (Intel Xeon)."]}}